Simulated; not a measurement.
{"formula": "Ba2Pt4Ga3Sb", "space_group": "P-4m2", "property": "relaxed structure and formation energy", "method": {"name": "r²SCAN", "program": "our DFT code", "known_error": "On alloys and other crystals with few anions or none in our tests, it missed measured formation enthalpies by 0.05 eV per atom and volumes by 1.5% on average. Its competing phases and elements may have used any of our builds. Put on one zero, their energies agreed within 0.13 meV per atom in nine of ten, but about one magnetic run in fifty ended in another state."}, "notes": ["A learned potential took the relaxation's first steps, and DFT finished it. No distortion of lower symmetry was looked for, except any that an order of spins or orbitals brings, so the crystal may be unstable against one.", "The values with spin–orbit coupling rest on a further run, with no atom moved. All the others leave it out. In our tests on six compounds, our DFT code and VASP differed by 0.01 eV per atom on average in the coupling's effect on the formation energy.", "The hull is built from a list of measured and predicted phases of these elements, in the same method. Most of those were relaxed by a learned potential and then loosely by DFT, which in a few left the potential's cell as it was.", "In our tests the cohesive energies of 22 transition metals missed by 0.4 eV per atom on average, and a compound carries its elements' errors in proportion.", "The states at the Fermi level are averaged over about 0.1 eV.", "A label such as Pt1 counts that element's sites, in the structure's order.", "Our list of phases has no other structure of this formula, so none was compared."], "structure": {"cell": {"a": 4.609, "c": 10.25}, "sites": [["Ba", "2g", 0, 0.5, 0.2415], ["Pt", "1a", 0, 0, 0], ["Pt", "1b", 0.5, 0.5, 0], ["Pt", "2g", 0, 0.5, 0.6302], ["Ga", "1c", 0.5, 0.5, 0.5], ["Ga", "2g", 0, 0.5, 0.884], ["Sb", "1d", 0, 0, 0.5]], "relaxed_in": "r²SCAN", "before_relaxation": {"source": "a calculated one from the Alexandria database", "space_group": "P-4m2", "cell": {"a": 4.647, "c": 10.348}, "sites": [["Ba", "2g", 0, 0.5, 0.242], ["Pt", "1a", 0, 0, 0], ["Pt", "1b", 0.5, 0.5, 0], ["Pt", "2g", 0, 0.5, 0.6313], ["Ga", "1c", 0.5, 0.5, 0.5], ["Ga", "2g", 0, 0.5, 0.8837], ["Sb", "1d", 0, 0, 0.5]]}}, "values": {"formation_energy_eV_per_atom": -0.879, "energy_above_hull_meV_per_atom": 51, "cohesive_energy_eV_per_atom": 4.66, "band_gap_eV": 0.0, "states_at_fermi_level_per_eV_per_atom": 0.36, "unenhanced_sommerfeld_coefficient_mJ_per_K2_per_mol_of_atoms": 0.85, "density_g_per_cm3": 10.57, "volume_Å3_per_atom": 21.77, "magnetic_order": "none", "formation_energy_with_spin_orbit_eV_per_atom": -0.847, "band_gap_with_spin_orbit_eV": 0.0, "states_at_fermi_level_with_spin_orbit_per_eV_per_atom": 0.38, "dimensions_of_bonding": 3, "is_polar": false, "nearest_neighbours_Å": {"Pt–Ga": 2.59, "Pt–Sb": 2.66, "Ba–Pt": 3.38}, "neighbours": {"Ba": "8 Pt (4 at 3.38 and 4 at 3.51 Å), 7 Ga (4 at 3.50, 2 at 3.51 and 1 at 3.66 Å) and 2 Sb at 3.51 Å", "Pt1 and Pt2": "4 Ga at 2.59 Å, 4 Pt at 3.26 Å and 4 Ba at 3.38 Å", "Pt3": "3 Ga (1 at 2.60 and 2 at 2.66 Å), 2 Sb at 2.66 Å and 4 Ba at 3.51 Å", "Ga1": "4 Pt at 2.66 Å, 4 Sb at 3.26 Å and 4 Ba at 3.51 Å", "Ga2": "5 Pt (4 at 2.59 and 1 at 2.60 Å) and 5 Ba (4 at 3.50 and 1 at 3.66 Å)", "Sb": "4 Pt at 2.66 Å, 4 Ga at 3.26 Å and 4 Ba at 3.51 Å"}, "lowest_mixture_of_other_formulas": [{"formula": "BaPt2Ga2", "space_group": "P2_1/c", "share_of_atoms": 0.5, "formation_energy_eV_per_atom": -0.92, "structure_is_from": "the Materials Project"}, {"formula": "BaPtSb", "space_group": "P-6m2", "share_of_atoms": 0.3, "formation_energy_eV_per_atom": -1.094, "structure_is_from": "the Materials Project"}, {"formula": "PtGa", "space_group": "P6_3/mmc", "share_of_atoms": 0.2, "formation_energy_eV_per_atom": -0.708, "structure_is_from": "Alexandria"}], "energy_above_that_mixture_meV_per_atom": 51}, "notes_on_the_results": {"notes": ["The formation energy is relative to bcc Ba, fcc Pt, α-Ga and rhombohedral Sb.", "No lower state came from starting with parallel or opposed spins."]}, "run_times": {"relaxation_and_ground_state": ["The learned potential PET-MAD, first guess at the structure, which DFT may not use (10 atoms): 9 s on 4 vCPUs (AMD EPYC).", "Our DFT code, r²SCAN single point, 8 runs: from 15 s (10 atoms, 144 k-points, light settings) to 43 s (20 atoms, 72 k-points, spin-polarised, light settings) on 4 vCPUs (AMD EPYC), summing to 3.4 min.", "Our DFT code, r²SCAN single point, 2 runs (20 atoms, 72 k-points, spin-polarised, light settings): 24 to 29 s each on 16 vCPUs (AMD EPYC).", "Our DFT code, r²SCAN relaxation (10 atoms, 192 k-points, 4 steps): 11 s on 16 vCPUs (AMD EPYC).", "Our DFT code, r²SCAN single point with band energies (10 atoms, 196 k-points, bands at 121 k-points): 18 s on 16 vCPUs (AMD EPYC).", "Our DFT code, r²SCAN single point with density of states (10 atoms, 147 k-points, 1,176-point k-mesh for the density of states): 19 s on 16 vCPUs (AMD EPYC).", "Our DFT code, r²SCAN+SOC single point with density of states (10 atoms, 147 k-points, 1,176-point k-mesh for the density of states): 51 s on 16 vCPUs (AMD EPYC).", "Together these used 55 vCPU-minutes."]}}